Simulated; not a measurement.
{"formula": "MnMoO4", "space_group": "P2/c", "property": "surface energy and band edges", "of": {"face": "(0 0 1)", "termination": "O, with O at 0.23 Å and MnMo at 0.97 Å beneath it as cut"}, "method": {"name": "r²SCAN+U (U = 1.7 eV on Mn and 2.7 eV on Mo) on a slab", "program": "dft", "known_error": "Magnets with a gap are untested, and on ten faces of other crystals ionisation energies were on average 0.8 eV too low in r²SCAN and 0.4 eV off in HSE06, and up to 1.7 and 1.1 too low. No slab in those tests had a U."}, "notes": ["The slab was started in the crystal's magnetic order, and no other was tried at the face.", "The moments are sizes, for each element's outermost atoms, however deep those lie. Each is within a sphere whose radius is about 0.4 of its atom's shortest bond, so a change in that bond at the face changes the value by that alone.", "The cut breaks 7.2 Mn–O (2.13 Å) and 7.2 Mo–O (1.89 Å) bonds per nm², for the two new faces together.", "With a U, the d or f electrons at a face may have several states, and no other was sought.", "The slab is bare and stoichiometric. A learned potential (PET-OMat) chose its cut and starting positions, from which r²SCAN+U relaxed it, with its middle held. A reconstruction may have been missed.", "The remaining notes are on the crystal's structure and ground state.", "In our tests on oxides of divalent Mn or Ni, the gap in r²SCAN with a U was mostly too narrow, by up to 1.8 eV.", "r²SCAN+U can choose the wrong magnetic order, or give one to a crystal that really has none."], "caution": "Some of these results are doubtful; see the notes after them.", "structure": {"cell": {"a": 4.803, "b": 5.765, "c": 4.958, "beta": 90.62}, "sites": [["Mn", "2e", 0, 0.1867, 0.25], ["Mo", "2f", 0.5, 0.6864, 0.25], ["O", "4g", 0.248, 0.1242, 0.6015], ["O", "4g", 0.2874, 0.3966, 0.0542]], "relaxed_in": "r²SCAN+U (U = 1.7 eV on Mn and 2.7 eV on Mo)", "starting_structure": "a calculated one from the Materials Project", "slab": {"atoms": 120, "thickness_A": 24.8, "surface_cell": {"a": 5.76, "b": 9.61, "gamma": 90.0}}}, "values": {"surface_energy_J_per_m2": 0.83, "ionisation_energy_eV": 6.81, "electron_affinity_eV": 5.01, "gap_at_face_eV": 1.8, "tensile_surface_stress_averaged_over_directions_N_per_m": 0.0, "outer_atoms_move_out_from_slab_middle_A": {"O": {"least": 0.21, "greatest": 0.38}}, "moment_within_spheres_of_topmost_atoms_μB": {"Mn": 4.08}, "their_moment_within_spheres_in_the_crystal_μB": {"Mn": 4.11}}, "ground_state": {"method": "r²SCAN+U", "program": "dft", "energy_above_hull_meV_per_atom": 0, "magnetic_order": "antiferromagnetic"}, "notes_on_the_results": {"notes": ["Relaxing moves O atoms by up to 2.2 Å, so the values are of a face that has rearranged, and may no longer end as it was cut.", "The surface energy isn't converged with thickness, or else the two slabs' spins or orbitals are in different states: a thinner slab gives 0.92 J/m².", "A calculation of the band edges in HSE06 failed.", "Another cut of this face gives 0.85 J/m²."]}, "run_times": {"this_property": ["The learned potential PET-OMat, first guess at the structure, which DFT may not use (24 atoms): 8 s on 4 vCPUs (Intel Xeon).", "The learned potential PET-OMat, screening and relaxations of candidate slabs, 4 runs: from 83 s (at most 96 atoms, 1 face) to 6.2 min (at most 200 atoms, 4 faces) on 16 vCPUs (Intel Xeon), summing to 14 min.", "r²SCAN+U relaxation in a fixed cell (48 atoms, 8 k-points, spin-polarised, cell with vacuum, 5 steps): 3.0 min on 4 vCPUs (Intel Xeon Platinum 8488C).", "r²SCAN+U relaxation in a fixed cell, 7 runs (spin-polarised, cell with vacuum): from 56 s (72 atoms, 6 k-points, 8 steps) to 7.2 min (120 atoms, 6 k-points, 21 steps) on 16 vCPUs, summing to 22 min.", "r²SCAN+U single point, 10 runs (spin-polarised, cell with vacuum): from 21 s (48 atoms, 6 k-points) to 3.8 min (120 atoms, 10 k-points) on 16 vCPUs (AMD EPYC), summing to 11 min.", "r²SCAN+U single point, 3 runs (24 atoms, spin-polarised): from 20 s (60 k-points) to 79 s (70 k-points) on 4 vCPUs, summing to 2.8 min.", "r²SCAN+U single point, 2 runs (72 atoms, spin-polarised, cell with vacuum): 4 s (12 k-points) and 6 s (10 k-points) on one H100 GPU.", "r²SCAN+U single point with band energies, 4 runs (bands at 22 k-points, spin-polarised, cell with vacuum): from 94 s (72 atoms, 15 k-points) to 9.3 min (120 atoms, 10 k-points) on 16 vCPUs (AMD EPYC), summing to 21 min.", "r²SCAN+U single point with band energies (24 atoms, 30 k-points, bands at 1 k-point, spin-polarised): 23 s on 4 vCPUs (AMD EPYC).", "HSE06 single point with band energies (24 atoms, 30 k-points, bands at 3 k-points, spin-polarised): 2.1 min on 16 vCPUs (AMD EPYC).", "HSE06 single point, 2 runs (spin-polarised, cell with vacuum): 41 min (48 atoms, 6 k-points) and 49 min (72 atoms, 3 k-points) on 16 vCPUs (AMD EPYC).", "HSE06 single point (72 atoms, 6 k-points, spin-polarised, cell with vacuum): 63 min on 32 vCPUs (AMD EPYC).", "HSE06 single point, unfinished (72 atoms, 6 k-points, spin-polarised, cell with vacuum): 5.0 h on 16 vCPUs (AMD EPYC).", "Together these used 157 vCPU-hours and 10 s of an H100.", "These runs were for 4 cuts of its faces together."]}}